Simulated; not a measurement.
{"formula": "Rb2Cu(H2P2O7)2·2H2O", "space_group": "P-1", "property": "orbital make-up of the electronic states", "method": {"name": "r²SCAN+U (U = 3 eV on Cu), with Löwdin's projections of the states", "program": "our DFT code", "known_error": "In our tests on eleven compounds of Cr to Ni, VASP's U, which acts on other orbitals than our DFT code's, gave the d states 1 to 9 points more of the valence edge, in one made the lowest empty state another band's, and moved the d states' centre up by up to 0.4 eV and the anion's p down by up to 0.6 in the five where those were compared, while another choice of orbitals often changes a share by 10 to 60% of itself."}, "notes": ["Our DFT code projects the states on free atoms' orbitals, made orthogonal by Löwdin's method, and our own script averages over energy, so counts and shares are approximate.", "A shell's centre is the mean energy of the middle 80% of its filled states, over all its element's atoms, and its marks are the means around their 10% and 90% points. Its count includes its share of the bonds, so a formally empty shell has one too.", "What a shell has below the lowest energy that is counted, as in the 2s bands of N, O and F, is left out, so its count can be short.", "Energies are from the valence-band top, and states are counted down to −12 eV, or −17 for Rb 4p. A shell may have gaps between its marks, so its centre is a mean and needn't be a level. Weight in a distant band can pull a mark far out, and the centre too.", "The U lowers the filled states of the shell that it acts on and raises the empty ones, so these figures depend on its size.", "The shares of the highest filled and the lowest empty state are means over any states that are degenerate with them. Those within 0.3 eV can differ, since a flatter band nearby can outweigh that state.", "The rest of the states lies in shells that aren't named, such as most elements' outer s, or in no orbital, as between the atoms. Most metals' empty p shells aren't projected on, so their neighbours' counts and shares take in part of that weight.", "These states are calculated without spin–orbit coupling, which would split Rb 4p.", "The remaining notes are on the crystal's structure and ground state.", "In our tests on ten oxides and oxychlorides of divalent Cu, the gap in r²SCAN with a U missed measured ones by 0.4 eV on average, and was from 1.0 too narrow to 0.4 too wide.", "r²SCAN+U can choose the wrong magnetic order, or give one to a crystal that really has none."], "caution": "The crystal's structure or ground state is in some doubt; see the notes after the results.", "values": {"filled_shells": {"Rb 4p": {"electrons_per_atom": 6.0, "centre_eV": -8.4, "lower_mark_eV": -8.5, "upper_mark_eV": -8.1}, "Cu 3d": {"electrons_per_atom": 9.1, "centre_eV": -2.86, "lower_mark_eV": -5.1, "upper_mark_eV": -0.7}, "H 1s": {"electrons_per_atom": 0.4, "centre_eV": -7.16, "lower_mark_eV": -9.3, "upper_mark_eV": -4.2}, "P 3p": {"electrons_per_atom": 1.1, "centre_eV": -5.74, "lower_mark_eV": -9.3, "upper_mark_eV": -2.6}, "O 2p": {"electrons_per_atom": 5.0, "centre_eV": -3.32, "lower_mark_eV": -7.5, "upper_mark_eV": -0.9}}, "shares_within_0.3_eV_of_the_valence_band_top_percent": {"O 2p": 54, "Cu 3d": 42, "the rest": 4}, "shares_within_0.3_eV_of_the_conduction_band_bottom_percent": {"Cu 3d": 75, "O 2p": 17, "P 3p": 2, "the rest": 6}, "shares_of_the_highest_filled_state_percent": {"O 2p": 56, "Cu 3d": 41, "the rest": 3}, "shares_of_the_lowest_empty_state_percent": {"Cu 3d": 75, "O 2p": 17, "P 3p": 2, "the rest": 6}, "other_spins_edge_below_the_valence_band_top_eV": 0.37, "other_spins_edge_above_the_conduction_band_bottom_eV": 2.73, "top_and_bottom_have_opposite_spins": false}, "structure": {"cell": {"a": 6.891, "b": 7.447, "c": 7.807, "alpha": 83.43, "beta": 71.77, "gamma": 84.48}, "sites": [["Rb", "2i", 0.3922, 0.7745, 0.219], ["Cu", "1a", 0, 0, 0], ["H", "2i", 0.115, 0.317, 0.7669], ["H", "2i", 0.1303, 0.1856, 0.6201], ["H", "2i", 0.2467, 0.4566, 0.0305], ["H", "2i", 0.443, 0.2299, 0.3984], ["P", "2i", 0.1711, 0.2303, 0.2366], ["P", "2i", 0.249, 0.6895, 0.756], ["O", "2i", 0.0543, 0.2132, 0.7433], ["O", "2i", 0.0684, 0.7292, 0.6631], ["O", "2i", 0.1958, 0.1139, 0.0843], ["O", "2i", 0.2343, 0.8307, 0.8837], ["O", "2i", 0.2387, 0.4965, 0.8396], ["O", "2i", 0.2629, 0.4171, 0.1562], ["O", "2i", 0.2605, 0.1497, 0.3825], ["O", "2i", 0.4373, 0.7117, 0.5831]], "relaxed_in": "r²SCAN+U (U = 3 eV on Cu)", "starting_structure": "a calculated one from the Materials Project"}, "ground_state": {"method": "r²SCAN+U", "program": "our DFT code", "energy_above_hull_meV_per_atom": 3, "magnetic_order": "ferromagnetic", "kind_of_order_is_decided_in_this_method": false}, "notes_on_the_results": {"notes": ["The highest energy at which Rb 4p holds most of the states is −8.25 eV, with no empty range between that and the next filled states.", "The remaining notes are on the crystal's structure and ground state.", "The magnetic order is undecided, since the lowest states are too close to rank with confidence.", "The electrons with a U may settle in several states, and this is the lowest that a search found in this cell."]}, "run_times": {"this_property": ["Our DFT code, r²SCAN+U single point with density of states (31 atoms, 4×4×4 k-mesh, 576-point k-mesh for the density of states, spin-polarised): 6.9 min on 16 vCPUs (AMD EPYC)."]}}